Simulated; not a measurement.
{"formula": "VCuSb", "space_group": "P4/nmm", "property": "magnetic ground state among collinear orders", "method": {"name": "r²SCAN", "program": "dft", "known_error": "On metals of V to Ni other than oxides and halides in our tests, it told rightly whether a magnet has a net moment or is an antiferromagnet in 82 of 96, made strong magnets' net moments 14% too large on average, and gave moments to 13 of 22 that have no magnetic order. Its competing phases and elements may have used any of our builds. Put on one zero, their energies agreed within 0.13 meV per atom in nine of ten, but about one magnetic run in fifty ended in another state."}, "notes": ["The moments are spins alone, and a site's is that within a sphere whose radius is about 0.4 of its atom's shortest bond.", "The values with spin–orbit coupling rest on a further run, with no atom moved and the spins started along c. All the others leave it out.", "Plain r²SCAN's moments in the antiferromagnetic metals that we tested were about right where the measured ones are large, but 1 to 2 μB too high where those are about 2 μB or less. Plain r²SCAN also gives moments, small or large, to many metals that have no magnetic order."], "caution": "Some of these results are doubtful; see the notes after them.", "values": {"magnetic_order": "antiferromagnetic", "kind_of_order_is_decided_in_this_method": true, "net_moment_μB_per_formula_unit": 0.0, "site_moments_μB": {"V": [1.37, -1.37]}, "with_spin_orbit": {"sizes_of_spin_moments_μB": {"V": 1.36}}, "without_it_on_the_same_k_points": {"sizes_of_spin_moments_μB": {"V": 1.36}}, "list_of_orders": [{"order": "the ground state's order (spins opposed in all of the V–V pairs at 2.73 Å and none at 6.57 Å)", "energy_meV_per_magnetic_atom": -61}, {"order": "spins opposed in all of the V–V pairs at 2.73 Å and half at 6.57 Å", "energy_meV_per_magnetic_atom": -55}, {"order": "spins opposed in all of the V–V pairs at 2.73 Å and all at 6.57 Å", "energy_meV_per_magnetic_atom": -53}, {"order": "spins opposed in half of the V–V pairs at 2.73 Å and none at 6.57 Å (0.7 μB on V)", "energy_meV_per_magnetic_atom": -21}, {"order": "no moments", "energy_meV_per_magnetic_atom": 0}]}, "structure": {"origin_choice": 2, "cell": {"a": 3.907, "c": 6.559}, "sites": [["V", "2a", 0.75, 0.25, 0], ["Cu", "2c", 0.25, 0.25, 0.2824], ["Sb", "2c", 0.25, 0.25, 0.6936]], "relaxed_in": "r²SCAN", "starting_structure": "a calculated one from the Alexandria database"}, "ground_state": {"method": "r²SCAN", "program": "dft", "energy_above_hull_meV_per_atom": 44}, "notes_on_the_results": {"notes": ["By their coarse meshes of k-points, the list's energies can be several meV off.", "Spins are opposed in all of the V–V pairs at 2.76 Å and in none at 3.91 Å. The spins form alternating (100) layers, 2.0 Å apart. Only some starts reach its moments, and DFT often gives such a metal moments that the real one lacks, so this one's may not be real.", "This is the lowest state found from 12 collinear starts. The list's distances and energies, per V, are from rougher runs with fewer k-points, on the structure relaxed from parallel spins. With the two compared states relaxed and with the full k-points, this state lies 77 meV per V below the state without moments. The list leaves out further states, from −11.1 up."]}}